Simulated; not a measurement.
{"formula": "TcSe3O4", "space_group": "Pm", "property": "electric field gradients and quadrupole couplings", "method": {"name": "r²SCAN+rVV10", "program": "dft", "known_error": "In our tests on 74 crystals, 83 quadrupole couplings of various elements lay typically 10% from the measured ones, and within 25% four times in five, though small ones can be far off."}, "notes": ["The gradients are for atoms at rest. Vzz is the tensor's principal value of largest size. A coupling is the size of eQVzz/h, for the isotope's tabulated quadrupole moment Q (Stone, IAEA, INDC(NDS)-0833, 2021). A site's number counts its element's sites in the structure's order."], "caution": "The crystal's structure or ground state is in some doubt; see the notes after the results.", "structure": {"cell": {"a": 7.297, "b": 7.266, "c": 6.23, "beta": 98.39}, "sites": [["Tc", "1a", 0, 0, 0], ["Tc", "1b", 0.176, 0.5, 0.8181], ["Se", "1a", 0.4352, 0, 0.6803], ["Se", "1b", 0.7137, 0.5, 0.1378], ["Se", "2c", 0.5128, 0.2655, 0.2282], ["Se", "2c", 0.6584, 0.2021, 0.5748], ["O", "1a", 0.2005, 0, 0.1806], ["O", "1a", 1.048, 0, 0.7403], ["O", "1b", 0.1414, 0.5, 1.0821], ["O", "1b", 0.9684, 0.5, 0.6511], ["O", "2c", 0.306, 0.308, 0.7776], ["O", "2c", 0.8681, 0.192, 0.0312]], "relaxed_in": "r²SCAN+rVV10", "starting_structure": "a calculated one from the Alexandria database"}, "values": {"sites": {"Tc1": {"Vzz_1e21_V_per_m2": -3.31, "asymmetry": 0.29, "isotope": "99Tc", "quadrupole_coupling_size_MHz": 10.3, "highest_NQR_line_MHz": 1.71}, "Tc2": {"Vzz_1e21_V_per_m2": -3.54, "asymmetry": 0.34, "isotope": "99Tc", "quadrupole_coupling_size_MHz": 11.1, "highest_NQR_line_MHz": 1.83}, "Se1": {"Vzz_1e21_V_per_m2": -75.9, "asymmetry": 0.16}, "Se2": {"Vzz_1e21_V_per_m2": -69.2, "asymmetry": 0.26}, "Se3": {"Vzz_1e21_V_per_m2": -37.4, "asymmetry": 0.61}, "Se4": {"Vzz_1e21_V_per_m2": 20.8, "asymmetry": 0.73}, "O1": {"Vzz_1e21_V_per_m2": 2.95, "asymmetry": 0.34, "Vzz_axis": "towards a neighbouring Tc", "isotope": "17O", "quadrupole_coupling_size_MHz": 1.83, "highest_NQR_line_MHz": 0.537}, "O2": {"Vzz_1e21_V_per_m2": 2.73, "asymmetry": 0.33, "Vzz_axis": "towards a neighbouring Tc", "isotope": "17O", "quadrupole_coupling_size_MHz": 1.69, "highest_NQR_line_MHz": 0.496}, "O3": {"Vzz_1e21_V_per_m2": 2.59, "asymmetry": 0.47, "Vzz_axis": "towards a neighbouring Tc", "isotope": "17O", "quadrupole_coupling_size_MHz": 1.6, "highest_NQR_line_MHz": 0.462}, "O4": {"Vzz_1e21_V_per_m2": 2.81, "asymmetry": 0.53, "Vzz_axis": "towards a neighbouring Tc", "isotope": "17O", "quadrupole_coupling_size_MHz": 1.74, "highest_NQR_line_MHz": 0.496}, "O5": {"Vzz_1e21_V_per_m2": 4.66, "asymmetry": 0.11, "Vzz_axis": "towards a neighbouring Tc", "isotope": "17O", "quadrupole_coupling_size_MHz": 2.89, "highest_NQR_line_MHz": 0.863}, "O6": {"Vzz_1e21_V_per_m2": 4.04, "asymmetry": 0.11, "Vzz_axis": "towards a neighbouring Tc", "isotope": "17O", "quadrupole_coupling_size_MHz": 2.5, "highest_NQR_line_MHz": 0.749}}}, "ground_state": {"method": "r²SCAN+rVV10", "program": "dft", "energy_above_hull_meV_per_atom": 164, "magnetic_order": "none"}, "notes_on_the_results": {"notes": ["By Löwdin's projections, O1's p orbital along the axis of Vzz holds 1.48 electrons, and the two across it 1.62 each on average; O5's p orbital along the axis of Vzz holds 1.47 electrons, and the two across it 1.65 each on average; O6's p orbital along the axis of Vzz holds 1.48 electrons, and the two across it 1.64 each on average. These counts move charge from anions to cations, so they compare only between sites with like neighbours, and to about 0.03 electron. In our tests an imbalance of under 0.2 electron followed the gradient poorly.", "The remaining notes are on the crystal's structure and ground state.", "The crystal's relaxation moved far from the starting structure.", "Started from a learned potential's guess instead, DFT relaxes the crystal into another form, with space group Pm and 19.91 Å³ per atom, which is 8 meV per atom lower, and which the energy above the hull doesn't count.", "In r²SCAN+rVV10, a gap as narrow as this crystal's is often half the real one, or less."]}, "run_times": {"this_property": ["r²SCAN+rVV10 single point with electric field gradients (16 atoms, 120 k-points): 28 s on 16 vCPUs (Intel Xeon).", "r²SCAN+rVV10 single point (16 atoms, 120 k-points): 34 s on 16 vCPUs (Intel Xeon).", "Together these used 17 vCPU-minutes."]}}